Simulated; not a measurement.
{"formula": "Zr2InGa2", "space_group": "P4/mbm", "property": "electric field gradients and quadrupole couplings", "method": {"name": "r²SCAN", "program": "dft", "known_error": "In our tests on 74 crystals, 83 quadrupole couplings of various elements lay typically 10% from the measured ones, and within 25% four times in five, though small ones can be far off."}, "notes": ["The gradients are for atoms at rest. Vzz is the tensor's principal value of largest size. A coupling is the size of eQVzz/h, for the isotope's tabulated quadrupole moment Q (Stone, IAEA, INDC(NDS)-0833, 2021).", "Spin–orbit coupling is left out, which can move the gradients at and beside In. In our tests it moved some heavy elements' by next to nothing, and Bi's in Bi₂Se₃ by over half."], "caution": "Some of these results are doubtful; see the notes after them.", "structure": {"cell": {"a": 6.957, "c": 3.998}, "sites": [["Zr", "4g", 0.177, 0.677, 0], ["In", "2b", 0, 0, 0.5], ["Ga", "4h", 0.3766, 0.8766, 0.5]], "relaxed_in": "r²SCAN", "starting_structure": "a calculated one from the Alexandria database"}, "values": {"sites": {"Zr": {"Vzz_1e21_V_per_m2": 6.36, "asymmetry": 0.88, "isotope": "91Zr", "quadrupole_coupling_size_MHz": 27.1, "highest_NQR_line_MHz": 7.3}, "In": {"Vzz_1e21_V_per_m2": -3.01, "asymmetry": 0.0, "isotope": "115In", "quadrupole_coupling_size_MHz": 56.1, "highest_NQR_line_MHz": 9.35}, "Ga": {"Vzz_1e21_V_per_m2": -6.01, "asymmetry": 0.63, "Vzz_axis": "along c", "isotope": "69Ga", "quadrupole_coupling_size_MHz": 24.9, "highest_NQR_line_MHz": 13.2}}}, "ground_state": {"method": "r²SCAN", "program": "dft", "energy_above_hull_meV_per_atom": 30, "magnetic_order": "none"}, "notes_on_the_results": {"notes": ["By Löwdin's projections, Ga's p orbital along the axis of Vzz holds 0.95 electrons, and the two across it 0.78 each on average. These counts move charge from anions to cations, so they compare only between sites with like neighbours, and to about 0.03 electron. In our tests an imbalance of under 0.2 electron followed the gradient poorly.", "At Zr and In, a coarser mesh of k-points may change the gradient by up to a quarter, or by 0.04 × 10²¹ V/m² where it is small.", "Where the asymmetry is near 1, Vzz's sign and axis say little."]}, "run_times": {"this_property": ["r²SCAN single point with electric field gradients (10 atoms, 2,106 k-points): 16 s on 16 vCPUs (AMD EPYC).", "r²SCAN single point with electric field gradients (10 atoms, 980 k-points): 34 s on 4 vCPUs (AMD EPYC).", "r²SCAN single point (10 atoms, 448 k-points): 26 s on 4 vCPUs (AMD EPYC).", "Together these used 8.3 vCPU-minutes."]}}